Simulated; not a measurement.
{"material": "amorphous Al₀.₈La₀.₂O₁.₂₉N₀.₁₄ on GaN", "family": "amorphous insulators on GaN and silicon carbide", "design": {"channel": "GaN", "host": "Al", "guest": "La", "share": 0.2, "nitrogen": 0.1}, "what": "band alignment of amorphous Al₀.₈La₀.₂O₁.₂₉N₀.₁₄ on GaN(0001)", "method": "The line-up is the mean of 10 stacks in r²SCAN, and the insulator's edges are the median of 6 vibrating cells in dielectric-dependent PBE0. All were quenched with the learned potential PET-MAD. The channel's edges are HSE06's, with spin–orbit coupling. The code is our DFT code, but for the channel's lattice and spin–orbit shift and the permittivity, which are VASP's. The interfaces are abrupt, with no interlayer. A stack has a gap if r²SCAN gives it over 0.3 eV at its one k-point. The others are averaged in, and the barriers are unsound if they are the majority. The optical permittivity is from r²SCAN in VASP.", "check_against_measurements": {"summary": "Barriers for holes were compared with 18 photoemission values from three groups, mostly of simple oxides on GaN. A change of insulator within one group's values was 0.63 eV off, against 1.03 eV for predicting no change, but among the metal oxides alone it was hardly better than predicting no change. Barriers for electrons failed the same check (1.6 eV off, no better than no change), and oxynitrides, the interface's own dipole and the other properties are unchecked.", "properties": {"barrier for holes": {"bar": "missed, with an error in a change of 0.63 eV, where 0.5 was allowed and predicting no change gives 1.03", "least_change_taken_as_resolved": "0.65 eV"}}, "failed": {"barrier for electrons": "an error in a change of 1.63 eV, against a bar of 0.50 and 1.60 for predicting no change"}}, "known_limit": "Against 12 measured cases on GaN and SiC, ten of this method's conduction edges were within about 0.8 eV, as often high as low. MgO's was about 3 eV too low, and that of an oxide of Al and Ti 1.5 eV too high. So a change in the barrier for electrons between insulators was no better than predicting none.", "caveats": ["By our own rule, a cell is partly crystallised if its cations' strongest Bragg peak is over half a perfect crystal's. Glassy ones have 0.15 to 0.4 of it, and some lie between.", "The hybrid's gaps of these glasses can miss those of real films by about 2 eV either way. Silica's is 9.9 eV against a measured 8.9 (Afanas'ev and Stesmans, 2000), and MgO's barriers on GaN are 2.3 eV for holes and 0.1 for electrons, against a measured 1.2 and 2.8 (Supardan and colleagues, 2019)."], "against_photoemission": "This very pair wasn't compared. In the check's Al₂O₃ on GaN, the insulator's conduction edge over the channel's valence edge is 0.13 eV above the median of 3 series of measurements (whose values span 0.8 eV), and the barrier for holes is within 0.1 eV of the median of 2 series of measurements (whose values span 0.8 eV). Nitrogen moves the valence edge, and this design may miss by another amount.", "percent_of_stacks_with_a_gap": 90.0, "channel_gap_ev": 3.154, "values": {"electron_barrier_ev": 2.163, "hole_barrier_ev": 0.722, "insulator_gap_ev": 6.039}, "standard_errors_of_sampling": {"electron_barrier_ev": 0.161, "hole_barrier_ev": 0.189, "insulator_gap_ev": 0.117}, "partly_crystallised_but_counted_with_the_rest": {"stacks": "0 of 10", "cells_of_the_glass": "0 of 6"}, "definitions": "The barrier for holes is the channel's valence edge less the insulator's, and that for electrons is the insulator's conduction edge less the channel's. By our own rule, the glass's valence edge passes over one filled level for every 20 anions, which in oxides usually puts it 0.2 to 0.7 eV under the highest, and with nitrogen can put it further. Its conduction edge passes over up to as many empty levels that are spread over fewer than ten atoms.", "run_times": ["r²SCAN and HSE06 on the channel's crystal in our DFT code (4 atoms): 11 s on 16 vCPUs (Intel Xeon).", "melt, quench and vibrations of the glass with PET-MAD, 6 runs (119 atoms): 2,115 to 2,986 s each on 4 vCPUs (AMD EPYC).", "r²SCAN relaxation of the glass in our DFT code, 6 runs (119 atoms): 198 to 490 s each on 16 vCPUs (AMD EPYC, Intel Xeon).", "levels of the glass in our DFT code, once with HSE06 and twice with dielectric-dependent PBE0, 6 runs (119 atoms): 225 to 954 s each on 16 vCPUs (AMD EPYC, Intel Xeon).", "melt and quench of the insulator on the channel with PET-MAD, 10 runs (298 atoms): 746 to 1,863 s each on 16 vCPUs (AMD EPYC, Intel Xeon).", "r²SCAN relaxation of the stack in our DFT code, 10 runs (388 atoms): 363 to 1,277 s each on 16 vCPUs (AMD EPYC, Intel Xeon)."]}